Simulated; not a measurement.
{"formula": "Sr2CrUO6", "space_group": "P2_1/c", "property": "relaxed structure and formation energy", "method": {"name": "r²SCAN+U (U = 1 eV on Cr and 1 eV on uranium)", "program": "dft", "known_error": "On oxides and halides of Ce and uranium in our tests, it missed measured formation enthalpies by 0.04 eV per atom on average."}, "notes": ["A learned potential took the relaxation's first steps, and DFT finished it. No distortion of lower symmetry was looked for, except any that an order of spins or orbitals brings, so the crystal may be unstable against one.", "The values with spin–orbit coupling rest on a further run, with no atom moved and the spins started along c. All the others leave it out.", "The hull is built from a list of measured and predicted phases of these elements, in the same method. Most of those were relaxed by a learned potential and then loosely by DFT, which in a few left the potential's cell as it was.", "The energies of the metals with a U, and of O₂, F₂ and Cl₂, each have a shift that is fitted to measured formation enthalpies.", "A label such as O1 counts that element's sites, in the structure's order.", "Through its 9 O, Sr shares faces with 1 Cr and 1 U, edges with 6 Sr, 3 Cr and 3 U, and corners with 6 Sr. Through its 6 O, Cr shares faces with 2 Sr, edges with 6 Sr, and corners with 6 U. Through its 6 O, U shares faces with 2 Sr, edges with 6 Sr, and corners with 6 Cr.", "The moments on uranium are the spins alone, without the orbital moment, which opposes the spin and is usually as large or larger. The real moments on uranium, and their order, may be quite different, or they may vanish.", "Uranium has no stable isotope, so this crystal is radioactive.", "The formation energy isn't corrected for spin–orbit coupling.", "In our tests on oxides, the gap in r²SCAN with a U missed measured ones by 0.5 eV on average, and was about as often too wide as too narrow.", "With spin–orbit coupling a gap in r²SCAN+U is usually too narrow, so it needn't be nearer the real one than the gap without.", "r²SCAN+U can choose the wrong magnetic order, or give one to a crystal that really has none."], "caution": "Some of these results are doubtful; see the notes after them.", "structure": {"cell": {"a": 5.769, "b": 5.766, "c": 9.954, "beta": 125.16}, "sites": [["Sr", "4e", 0.2427, 0.0251, 0.7485], ["Cr", "2a", 0, 0, 0], ["U", "2d", 0.5, 0, 0.5], ["O", "4e", 0.1767, 0.228, 0.4655], ["O", "4e", 0.235, 0.7125, 0.4645], ["O", "4e", 0.3079, 0.012, 0.2414]], "relaxed_in": "r²SCAN+U (U = 1 eV on Cr and 1 eV on uranium)", "before_relaxation": {"source": "a calculated one from the Alexandria database", "space_group": "P2_1/c", "cell": {"a": 5.818, "b": 5.829, "c": 10.052, "beta": 125.15}, "sites": [["Sr", "4e", 0.2425, 0.0267, 0.7487], ["Cr", "2a", 0, 0, 0], ["U", "2d", 0.5, 0, 0.5], ["O", "4e", 0.1769, 0.2253, 0.4649], ["O", "4e", 0.2371, 0.7132, 0.4636], ["O", "4e", 0.3111, 0.0135, 0.2433]]}}, "values": {"formation_energy_eV_per_atom": -3.217, "energy_above_hull_meV_per_atom": 0, "band_gap_eV": 2.53, "gap_is_direct": false, "least_direct_gap_eV": 2.54, "density_g_per_cm3": 6.89, "volume_Å3_per_atom": 13.53, "magnetic_order": "antiferromagnetic", "kind_of_order_is_decided_in_this_method": false, "net_moment_μB_per_formula_unit": 0.0, "band_gap_with_spin_orbit_eV": 2.3, "dimensions_of_bonding": 3, "is_polar": false, "nearest_neighbours_Å": {"Cr–O": 2.0, "U–O": 2.14, "Sr–O": 2.55}, "neighbours": {"Sr": "9 O at 2.55 to 3.13 Å [2 more O at 3.24 to 3.33 Å]", "Cr": "6 O at 2.00 Å [CrO₆ octahedron]", "U": "6 O at 2.14 Å [UO₆ octahedron]", "O1": "1 Cr at 2.00 Å, 1 U at 2.14 Å and 3 Sr (1 at 2.57, 1 at 2.79 and 1 at 2.87 Å)", "O2": "1 Cr at 2.00 Å, 1 U at 2.14 Å and 3 Sr (1 at 2.57, 1 at 2.77 and 1 at 2.91 Å)", "O3": "1 Cr at 2.00 Å, 1 U at 2.14 Å and 3 Sr (1 at 2.55, 1 at 2.70 and 1 at 3.13 Å)"}, "shortest_distances_of_other_pairs_Å": {"Sr–Cr": 3.4, "Sr–U": 3.42}, "lowest_mixture_of_other_formulas": [{"formula": "Sr4U2O9", "space_group": "P2_1/c", "share_of_atoms": 0.429, "formation_energy_eV_per_atom": -3.45, "structure_is_from": "the Materials Project"}, {"formula": "SrCr2O4", "space_group": "Pmmn", "share_of_atoms": 0.35, "formation_energy_eV_per_atom": -2.66, "structure_is_from": "the Materials Project"}, {"formula": "Sr5U5O18", "space_group": "P-1", "share_of_atoms": 0.2, "formation_energy_eV_per_atom": -3.539, "structure_is_from": "the Materials Project"}, {"formula": "UO2", "space_group": "Cmce", "share_of_atoms": 0.021, "formation_energy_eV_per_atom": -3.696, "structure_is_from": "our own calculations"}], "energy_above_that_mixture_meV_per_atom": -21}, "notes_on_the_results": {"notes": ["The formation energy is relative to fcc Sr (ferromagnetic in r²SCAN, unlike the real metal; the moments lower that metal by about 8 meV per Sr atom), Cr's fitted energy, uranium's fitted energy and O₂'s fitted energy.", "Learned potentials relaxed some other structures of this formula and put them higher, and DFT didn't calculate them, so one may still be lower. The nearest is in space group Fm-3m, and is estimated to lie about 20 meV per atom higher.", "The relaxed crystal is itself among the listed phases, one from Alexandria.", "The magnetic order is undecided, since the lowest states are too close to rank with confidence.", "The gap depends on the order: in r²SCAN+U and on the same k-points, another state, with a net moment of 1.0 μB per formula unit, has a gap that is 0.10 eV narrower.", "Occupations of the d and f shells' natural orbitals, out of 1 for each spin, with U = 1 eV on Cr and 1 eV on uranium: Cr, majority 0.98 × 3, 0.31, 0.30 and minority 0.24 × 2, 0.09 × 3; U, majority 1.00, 0.23, 0.22, 0.21, 0.09 × 3 and minority 0.18, 0.17 × 2, 0.10, 0.09 × 2, 0.00. These 5f orbitals are found without spin–orbit coupling, which would mix them, so the real states are combinations of them.", "The electrons with a U may settle in several states, and this is the lowest that a search found in this cell.", "The band gap is indirect, from the zone-boundary point k = (0.5, 0.5, 0) to the zone-boundary point k = (0, 0.5, 0.5). The least direct gap lies at the zone-boundary point k = (0, 0.5, 0.5). Here k is in the reciprocal axes of the conventional cell."]}, "run_times": {"relaxation_and_ground_state": ["The learned potential PET-OMat, first guess at the structure, which DFT may not use (20 atoms): 8 s on 4 vCPUs (AMD EPYC).", "r²SCAN+U single point, 9 runs (20 atoms): from 33 s (24 k-points, spin-polarised, light settings) to 73 s (36 k-points, spin-polarised) on 4 vCPUs (Intel Xeon), summing to 7.8 min.", "r²SCAN+U single point, 21 runs (spin-polarised): from 14 s (20 atoms, 36 k-points, light settings) to 1.9 min (20 atoms, 150 k-points) on 16 vCPUs, summing to 14 min.", "r²SCAN+U search for the lowest filling of the orbitals, 2 runs (20 atoms, 8 k-points, spin-polarised, light settings): 32 s to 2.9 min each on 4 vCPUs (Intel Xeon).", "r²SCAN+U relaxation (20 atoms, 36 k-points, spin-polarised, 7 steps): 48 s on 16 vCPUs (AMD EPYC).", "r²SCAN+U single point with band energies, 3 runs (20 atoms, spin-polarised): from 14 s (24 k-points, bands at 15 k-points) to 2.4 min (150 k-points, bands at 111 k-points) on 16 vCPUs, summing to 4.9 min.", "r²SCAN+U+SOC single point with band energies, 2 runs (20 atoms, 24 k-points): 3.1 min (bands at 15 k-points) and 19 min (with a search for the band edges over many further k-points) on 16 vCPUs (Intel Xeon).", "Together these used 12 vCPU-hours."]}}